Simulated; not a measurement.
{"step": "NH* → H* + N*", "covered_by": "NH*, 6 in the cell, or 6.0 a nm²", "face": "Rh(111)", "about": "Part of a network of reactions for the thermal atomic layer deposition of Rh on itself. The slab was cut from the crystal at rev-vdW-DF2's lattice (a = 3.811 Å), and is 6.6 Å thick, with its lowest 50% of atoms held. In rev-vdW-DF2's tests of this slab with Cl, CO and an adatom, a finer k-mesh than the energies' moved an energy of adsorption by up to 0.01 eV (0.6%), a wider cell (where the site was the same) by 0.04 eV (2.1%), and more held layers by 0.06 eV (3.0%), where the percentages are of those energies' mean size. The clean slab has no moment in rev-vdW-DF2, but r²SCAN+rVV10 has a magnetic state that is 3 meV an atom lower, which isn't used.", "method": "Plane-wave PAW DFT in our DFT code. rev-vdW-DF2 made the structures and vibrations, from starts that learned potentials proposed, and r²SCAN+rVV10, optB88-vdW and RPBE are single points on those structures. optB88-vdW is close kin to rev-vdW-DF2, so their agreement shows little. RPBE has no dispersion, so it binds large fragments too weakly, to the slab and to each other. A star marks what is adsorbed. Energies are electronic, with no zero-point energy unless they say so. PET-MAD ran with D3 dispersion. The slab is Rh64, with its lowest 32 atoms held, in a cell of 1.01 nm² by 22.5 Å, with a dipole correction. Its k-mesh is 2×2 shifted for structures and 3×3 shifted for energies, which are extrapolated from a Gaussian smearing of 0.2 eV. Each energy had a search for lower electronic states. rev-vdW-DF2's also tested for a magnet, and the other methods have spin only where it found one. In a bond or a structure the slab's atoms are marked (s) and the layer's (l), and z is from the slab's highest atom under the layer alone. Atoms count as bonded within 1.22 times the sum of their covalent radii plus 0.1 Å, and hollows of different stacking aren't told apart. Wavenumbers are with the slab held still, so by the reduced mass the stretch of a bond to one of its atoms is too low, by up to about half where that atom is much the lighter. The layer is held still too, so the stretch of a heavy atom's bond to one of its light atoms can be several times too low. The layer's copies are spectators, and whatever the equation names is added to them. Every structure has that same count, which stay whole on the slab but are arranged anew, and its energy is taken against the layer alone, as its own search arranged it, which needn't be the lowest way. What is added can squeeze the spectators into the rest of a small cell, which can cost more than on a wide face at this coverage. Only a metal atom that is added, bare or in a complex, may bond to spectators, and not if one of its ligands is their like. Any other bond to one counts as another species, and so as another step. Whether such a layer would form, or last at a process's temperature, isn't tested here. Each reactant and product is at its lowest found, in a cell of its own with the whole layer.", "the_layer_alone_in_rev-vdW-DF2": {"copies_by_their_bonds": {"N to 3 Rh": 6}}, "search": "The learned potential PET-MAD began 18 scans and 40 guesses with the bonds half made, tried tops in 112 further arrangements of the spectators, and refined the lowest. DFT tried 3 of its lowest paths, and a lower one may exist. Moves between sites, of the spectators too, are taken to be faster than the step.", "known_errors": ["Against 15 barriers of small molecules on Ru, Rh, Ir and NiAl, derived from measurements (three are those of functionals that match molecular beams, one of them RPBE), the mean absolute error was 0.41 eV (46% of the mean size) in rev-vdW-DF2, 0.50 (55%) in r²SCAN+rVV10, 0.35 (39%) in optB88-vdW and 0.16 (18%) in RPBE. On average rev-vdW-DF2 put the 7 from the gas 0.56 eV (77%) too low, the 5 splittings on the surface 0.29 eV (31%) too low and the 3 recombinations 0.28 eV (22%) too high. In rev-vdW-DF2, 29 differences between them of over 0.2 eV (0.87 on average) were 58% off, and 86% had the right sign. So rev-vdW-DF2 missed our pass mark (0.2 eV and 25%, with differences under 50% off and 85% right in sign). RPBE met it. Trends between faces are barely tested. No measured case had a halogen, a precursor or a large ligand, or was on Mo or a silicide.", "That check is of clean faces. Among spectators only two values were checked, water's binding among O on Ru and CO's barrier to burning among O on Rh (with 0.44 of a layer, against the measured 0.5), and the mean absolute error was 0.18 eV (20% of the mean size) in rev-vdW-DF2, 0.33 (37%) in r²SCAN+rVV10, 0.18 (21%) in optB88-vdW and 0.27 (30%) in RPBE. These are too few for a pass.", "A lower arrangement may exist. A fragment that is no step's reactant has seldom had such a start.", "Of 161 random states and tops on covered faces, a search twice as long from another seed found one lower by over 0.1 eV for 29 (18%), by 1.12 eV at most, and only a higher one for 25. It found one for 1 of the 2 that had none.", "In 14 random cases with no spin in the narrower cells, VASP's r²SCAN+rVV10 gave the saddles' heights over their two ends within 0.008 eV of this program's on average (1.0% of their mean size), and 0.04 eV at worst."], "outcome": "The top is a saddle that was converged on DFT's forces, with a negative curvature along its mode. DFT relaxations from its two sides gave the structures before and after it. Those could stop at 0.05 eV/Å, so either may be a shelf and no true minimum.", "top_above_the_reactants_eV": {"covered": {"rev-vdW-DF2": 1.15, "r²SCAN+rVV10": 1.19, "optB88-vdW": 1.2, "RPBE": 1.18, "range": "0.05 eV, 4% of their mean size (0.05 eV without RPBE)"}, "clean": {"rev-vdW-DF2": 1.17, "r²SCAN+rVV10": 1.18, "optB88-vdW": 1.23, "RPBE": 1.2}}, "top_above_the_products_eV": {"covered": {"rev-vdW-DF2": 1.06, "r²SCAN+rVV10": 1.17, "optB88-vdW": 1.05, "RPBE": 1.07, "range": "0.12 eV, 11% of their mean size (0.12 eV without RPBE)"}, "clean": {"rev-vdW-DF2": 1.09, "r²SCAN+rVV10": 1.19, "optB88-vdW": 1.08, "RPBE": 1.07}}, "reaction_energy_eV": {"covered": {"rev-vdW-DF2": 0.09, "r²SCAN+rVV10": 0.02, "optB88-vdW": 0.15, "RPBE": 0.11, "range": "0.13 eV, of values near zero (0.13 eV without RPBE)", "signs": "too near zero to tell"}, "clean": {"rev-vdW-DF2": 0.08, "r²SCAN+rVV10": -0.01, "optB88-vdW": 0.15, "RPBE": 0.13}}, "rise_of_the_top_from_the_clean_face_eV": {"rev-vdW-DF2": 0.66, "r²SCAN+rVV10": 0.69, "optB88-vdW": 0.66, "RPBE": 0.69, "range": "0.03 eV, 4% of their mean size (0.03 eV without RPBE)", "signs": "agree"}, "rates": {"about": "By transition-state theory, at kT/h over the highest in free energy of the top and the two sides, with no tunnelling, diffusion or count of equivalent paths. Where two fragments meet, a constant is per site, and is to be multiplied by both coverages. The adsorbate's atoms vibrate harmonically on a rigid slab, with imaginary modes and those under 50 cm⁻¹ raised to that, which understates the entropy of what is loosely bound. They leave out the layer's own vibrations and the entropy of its arrangements.", "°C": [200, 300, 400], "forward": {"rev-vdW-DF2_zero_point_change_to_the_top_eV": -0.16, "rev-vdW-DF2_prefactor_over_the_top_at_300_°C_per_s": "1.4e+13", "log10_rate_constant_per_s": {"rev-vdW-DF2": [2.5, 4.5, 5.8], "r²SCAN+rVV10": [2.1, 4.1, 5.5], "optB88-vdW": [2.0, 4.0, 5.4], "RPBE": [2.1, 4.1, 5.5], "range": [0.5, 0.5, 0.4], "range_without_RPBE": [0.5, 0.5, 0.4]}}, "backward": {"rev-vdW-DF2_zero_point_change_to_the_top_eV": -0.03, "rev-vdW-DF2_prefactor_over_the_top_at_300_°C_per_s": "1.4e+13", "log10_rate_constant_per_s": {"rev-vdW-DF2": [2.1, 4.1, 5.5], "r²SCAN+rVV10": [0.9, 3.1, 4.6], "optB88-vdW": [2.2, 4.1, 5.5], "RPBE": [1.9, 4.0, 5.4], "range": [1.3, 1.0, 0.9], "range_without_RPBE": [1.3, 1.0, 0.9]}}}, "in_rev-vdW-DF2": {"apart": {"NH*": "N to 3 Rh", "H*": "H to 3 Rh", "N*": "N to 3 Rh"}, "along_the_path": {"before": {"eV_against_the_top_on_the_structures_mesh": -1.11, "parting_N1–H2_Å": 1.03, "bonded": "N to 3 Rh"}, "top": {"eV_against_the_top_on_the_structures_mesh": 0.0, "parting_N1–H2_Å": 1.5, "bonded": "N to 3 Rh; H to 1 Rh"}, "after": {"eV_against_the_top_on_the_structures_mesh": -0.97, "parting_N1–H2_Å": 4.04, "bonded": "N to 3 Rh; H to 3 Rh"}}, "at_the_top": {"bonds_to_the_slab_Å": {"N1–Rh(s)": [1.91, 1.96, 2.01], "H2–Rh(s)": [1.63]}, "bader_charge_e": -0.58, "bader_charges_e": {"N1": -0.69, "H2": 0.1}, "work_function_eV": {"the_layer_alone": 3.56, "with_it": 3.57}, "wavenumbers_cm-1": "1054i 367 399 457 535 1792", "to_the_nearest_spectators_Å": ["H2–N(l) 3.21", "N1–N(l) 3.24", "H2–N(l) 3.31"], "structure_Å": "N1 0.00 0.00 1.11; H2 0.07 1.44 1.50; Rh(s) -1.44 -0.72 0.00; Rh(s) 1.21 -0.76 -0.15; Rh(s) -0.04 1.58 -0.12; N(l) 0.03 4.63 1.13; N(l) -2.84 -1.56 1.14; N(l) -2.79 3.08 1.17"}}, "run_times": ["a search for a fragment's layers with the learned potential PET-MAD (104 atoms): 1,187 s on 16 vCPUs (AMD EPYC).", "anneals by molecular dynamics, and relaxations with a learned potential, and not DFT (76 atoms): 93 s on one shared H100.", "relaxations with a learned potential, and not DFT (76 atoms): 1 s on one shared H100.", "rev-vdW-DF2 relaxation of a slab in our DFT code, 5 runs (76 atoms): 37 to 54 s each on 16 vCPUs (AMD EPYC).", "rev-vdW-DF2 single point on a slab in our DFT code, with a search for lower electronic states, 3 runs (76 to 78 atoms): 19 to 232 s each on 16 vCPUs (AMD EPYC).", "a search for a fragment's poses with the learned potential PET-MAD (66 atoms): 81 s on 16 vCPUs (AMD EPYC).", "a search for a step's saddles with the learned potential PET-MAD, 2 runs (66 to 78 atoms): 483 to 661 s each on 16 vCPUs (AMD EPYC).", "a search for a fragment's poses among spectators with the learned potential PET-MAD (78 atoms): 131 s on 16 vCPUs (AMD EPYC).", "rev-vdW-DF2 search for a saddle and its ends in our DFT code, with the learned potential PET-MAD choosing the steps (78 atoms): 609 s on 16 vCPUs (AMD EPYC).", "r²SCAN+rVV10 single point on a slab in our DFT code, with a search for lower electronic states, 2 runs (76 to 78 atoms): 113 to 148 s each on 16 vCPUs (AMD EPYC).", "optB88-vdW single point on a slab in our DFT code, with a search for lower electronic states, 2 runs (76 to 78 atoms): 36 to 39 s each on 16 vCPUs (AMD EPYC).", "RPBE single point on a slab in our DFT code, with a search for lower electronic states, 2 runs (76 to 78 atoms): 29 to 46 s each on 16 vCPUs (AMD EPYC).", "rev-vdW-DF2 force constants of an adsorbate by finite differences in our DFT code (78 atoms): 128 s on 16 vCPUs (AMD EPYC)."]}